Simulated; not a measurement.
{"series": "XPS shifts: added H atoms in amorphous In–Ga–Zn oxides with In:Zn = 1:2", "what_changes": "Ga's share of the cations, and the rate of cooling where the members' names differ in it", "about": "These values are gathered from the members' own records, and the series may have further members that aren't given here. A pair of members is compared in the methods that have both. The methods disagree on it if two put it in opposite orders, each by more than any stated margin, and it's otherwise too close to tell if one is within that margin. Signs are counted likewise. A percentage is null where the mean size is within the margin. Agreement between methods doesn't show that they're right.", "quantities": [{"quantity": "the mean over a film of the In 3d shift of a metal with a share of the trapped electrons at charge −1 (with two electrons trapped on metals), with the hole, in eV", "methods_and_checks": ["Plane-wave PAW DFT in VASP 6.6.1, with the potentials In_d, Ga_d_GW, Zn, O and H, at 450 eV, in a periodic amorphous cell of about 72 metal atoms, made self-consistent at the one k-point (¼, ¼, ¼). Each run begins with a rough one in PBEsol, which in a charged cell gives a BRMIX warning, as it starts from neutral atoms. Every run is a single point at a structure that r²SCAN relaxed in our DFT code, in a cell that a learned potential had quenched. A defect's structure is a minimum from a search about one site. It needn't be the lowest there, nor its charge the stable one. The cell has one defect for about 100 O, and a uniform background cancels any charge. Its O are matched to the perfect film's by the least movement, which also names any vacant site, and a distance from the defect is from the nearest of that site and its H. r²SCAN and LAK are meta-GGAs, and HSE06 is a screened hybrid. A shift is a core electron's binding energy, as XPS sees it, less its element's mean in the perfect cell. An initial-state shift has no hole, and is that of the depth of r²SCAN's 1s level, for the metals too. A shift with the hole comes from the cost in total energy of taking an electron from one atom's O 1s, In 3d, Ga 2p or Zn 2p shell and out of the cell, while the valence electrons relax, without spin, and the atoms and the other core electrons are held. That cost less the 1s level's depth is set against its mean over eight O, or two atoms of that metal, drawn at random from the perfect cell, and the difference is added to the initial-state shift. A defect's cell is aligned with the perfect one on the levels of the half of the atoms that lie furthest from the defect. The atoms described are any hydroxyl's O, the nearest metal to any H on metal and, where electrons are trapped, the nearby metal or pair of metals whose spheres gain most s electrons in r²SCAN. Beside an H, those must also match the metals that hold the electrons in our DFT code. If that leaves no O or no metal, the most changed one is added, which is that within 4 Å whose 1s level the defect moves most, up or down. In, Ga and Zn count as bonded to O within 2.65, 2.35 and 2.5 Å, and to H within 2.45, 2.2 and 2.25, and H to O within 1.3. An initial-state shift can have the wrong sign beside a defect: in our first 450 or so defects, r²SCAN's hole added 0.4 to 1.0 eV at a hydroxyl, and took 0.3 to 1.0 eV from a metal with trapped electrons, 0.2 ± 0.1 from a hydride's metal and 0.1 ± 0.2 from an O beside a vacancy. Beside a charged defect that was alone, with no free carriers, the shifts would be roughly 0.2 eV higher for each positive charge and lower for each negative one, which can be 100% of them, and that isn't added. The few drawn atoms leave the zero of the shifts with a hole unsure by about 0.04 eV, or 8% of a shift of 0.5 eV. In five defects' cells, a cutoff of 600 eV or four k-points moved r²SCAN's shifts by at most 0.01 eV, or 2% of their mean size. Between gases, such shifts were within about 5% of those of PySCF with all electrons, though each metal had only two or three gases. No larger cell was tried, and no second code has repeated a film. Against hydroxyls' measured O 1s shifts in eight crystalline hydroxides and oxyhydroxides, r²SCAN's were 14% (0.16 eV) off on average, mostly too small, which passes our bar of 25%. LAK's and HSE06's were 12% off. In amorphous InGaZnO₄, ZnGa₂O₄ and ZnAl₂O₄, seven separations of O 1s from a metal's line, less the same in that metal's own oxide, were 92% (0.23 eV) off in r²SCAN, which misses that bar, though the sources themselves scatter by 0.1 to 0.3 eV. The shifts of metal–metal bonds in GaSe and InSe had the right sign and were 33% too small, but are too few for a test. No shift at a vacancy or a hydride was checked. Sites with no such form, which can be most of them, give no value. Two sites that lead to one form count once, and a quantity is over those that have it in all its methods. The methods share their atoms, so they can agree on a difference that is only the sample's scatter."], "members": [{"member": "In:Ga:Zn = 1:0:2, cooled at 10 K/ps", "note": "Over 32 values, with a standard error of about 0.05. In 27, the form is shallow in r²SCAN, and may ionise in a larger cell. In 7, the form lies over another that a wider search found at its site. In 32, the form is of a sort that in HSE06 is almost never as stable as charge +1, except in Ga-rich films with no In. In 18, the form leaves a lasting rearrangement of the film.", "r²SCAN": -0.35, "LAK": -0.39, "HSE06": -0.44}, {"member": "In:Ga:Zn = 1:1:2, cooled at 30 K/ps", "note": "Over 29 values, with a standard error of about 0.06. In 18, the form leaves a lasting rearrangement of the film. In 29, the form is of a sort that in HSE06 is almost never as stable as charge +1, except in Ga-rich films with no In. In 1, the form relaxes to another structure in HSE06. In 18, the form is shallow in r²SCAN, and may ionise in a larger cell. In 7, the form lies over another that a wider search found at its site.", "r²SCAN": -0.51, "LAK": -0.52, "HSE06": -0.59}, {"member": "In:Ga:Zn = 1:3:2, cooled at 10 K/ps", "note": "Over 27 values, with a standard error of about 0.06. In 9, the form leaves a lasting rearrangement of the film. In 27, the form is of a sort that in HSE06 is almost never as stable as charge +1, except in Ga-rich films with no In. In 5, the form is shallow in r²SCAN, and may ionise in a larger cell. In 6, the form lies over another that a wider search found at its site.", "r²SCAN": -0.44, "LAK": -0.43, "HSE06": -0.51}], "agreement": {"margin": 0.09, "all methods": {"on_each_member's_sign": {"agree": 3, "disagree": 0}, "on_each_pair's_order": {"agree": 1, "disagree": 0, "too_close_to_tell": 2}}, "LAK against r²SCAN": {"on_each_member's_sign": {"agree": 3, "disagree": 0}, "on_each_pair's_order": {"agree": 1, "disagree": 0, "too_close_to_tell": 2}, "mean_difference": -0.0133, "mean_absolute_difference_as_percent_of_the_mean_size": 4.6, "mean_absolute_difference_in_changes_between_members_as_percent_of_their_mean_size": 31.3}, "HSE06 against r²SCAN": {"on_each_member's_sign": {"agree": 3, "disagree": 0}, "on_each_pair's_order": {"agree": 1, "disagree": 0, "too_close_to_tell": 2}, "mean_difference": -0.08, "mean_absolute_difference_as_percent_of_the_mean_size": 18.5, "mean_absolute_difference_in_changes_between_members_as_percent_of_their_mean_size": 12.5}}}, {"quantity": "the mean over a film of the In 3d shift of the most changed metal within 4 Å at charge +1, with the hole, in eV", "methods_and_checks": ["Plane-wave PAW DFT in VASP 6.6.1, with the potentials In_d, Ga_d_GW, Zn, O and H, at 450 eV, in a periodic amorphous cell of about 72 metal atoms, made self-consistent at the one k-point (¼, ¼, ¼). Each run begins with a rough one in PBEsol, which in a charged cell gives a BRMIX warning, as it starts from neutral atoms. Every run is a single point at a structure that r²SCAN relaxed in our DFT code, in a cell that a learned potential had quenched. A defect's structure is a minimum from a search about one site. It needn't be the lowest there, nor its charge the stable one. The cell has one defect for about 100 O, and a uniform background cancels any charge. Its O are matched to the perfect film's by the least movement, which also names any vacant site, and a distance from the defect is from the nearest of that site and its H. r²SCAN and LAK are meta-GGAs, and HSE06 is a screened hybrid. A shift is a core electron's binding energy, as XPS sees it, less its element's mean in the perfect cell. An initial-state shift has no hole, and is that of the depth of r²SCAN's 1s level, for the metals too. A shift with the hole comes from the cost in total energy of taking an electron from one atom's O 1s, In 3d, Ga 2p or Zn 2p shell and out of the cell, while the valence electrons relax, without spin, and the atoms and the other core electrons are held. That cost less the 1s level's depth is set against its mean over eight O, or two atoms of that metal, drawn at random from the perfect cell, and the difference is added to the initial-state shift. A defect's cell is aligned with the perfect one on the levels of the half of the atoms that lie furthest from the defect. The atoms described are any hydroxyl's O, the nearest metal to any H on metal and, where electrons are trapped, the nearby metal or pair of metals whose spheres gain most s electrons in r²SCAN. Beside an H, those must also match the metals that hold the electrons in our DFT code. If that leaves no O or no metal, the most changed one is added, which is that within 4 Å whose 1s level the defect moves most, up or down. In, Ga and Zn count as bonded to O within 2.65, 2.35 and 2.5 Å, and to H within 2.45, 2.2 and 2.25, and H to O within 1.3. An initial-state shift can have the wrong sign beside a defect: in our first 450 or so defects, r²SCAN's hole added 0.4 to 1.0 eV at a hydroxyl, and took 0.3 to 1.0 eV from a metal with trapped electrons, 0.2 ± 0.1 from a hydride's metal and 0.1 ± 0.2 from an O beside a vacancy. Beside a charged defect that was alone, with no free carriers, the shifts would be roughly 0.2 eV higher for each positive charge and lower for each negative one, which can be 100% of them, and that isn't added. The few drawn atoms leave the zero of the shifts with a hole unsure by about 0.04 eV, or 8% of a shift of 0.5 eV. In five defects' cells, a cutoff of 600 eV or four k-points moved r²SCAN's shifts by at most 0.01 eV, or 2% of their mean size. Between gases, such shifts were within about 5% of those of PySCF with all electrons, though each metal had only two or three gases. No larger cell was tried, and no second code has repeated a film. Against hydroxyls' measured O 1s shifts in eight crystalline hydroxides and oxyhydroxides, r²SCAN's were 14% (0.16 eV) off on average, mostly too small, which passes our bar of 25%. LAK's and HSE06's were 12% off. In amorphous InGaZnO₄, ZnGa₂O₄ and ZnAl₂O₄, seven separations of O 1s from a metal's line, less the same in that metal's own oxide, were 92% (0.23 eV) off in r²SCAN, which misses that bar, though the sources themselves scatter by 0.1 to 0.3 eV. The shifts of metal–metal bonds in GaSe and InSe had the right sign and were 33% too small, but are too few for a test. No shift at a vacancy or a hydride was checked. Sites with no such form, which can be most of them, give no value. Two sites that lead to one form count once, and a quantity is over those that have it in all its methods. The methods share their atoms, so they can agree on a difference that is only the sample's scatter."], "members": [{"member": "In:Ga:Zn = 1:0:2, cooled at 10 K/ps", "note": "Over 6 values, with a standard error of about 0.07. In 1, the form lies over another that a wider search found at its site. In 2, the form leaves a lasting rearrangement of the film.", "LAK": 0.21, "HSE06": 0.21}, {"member": "In:Ga:Zn = 1:1:2, cooled at 30 K/ps", "note": "Over 6 values, with a standard error of about 0.10. In 2, the form leaves a lasting rearrangement of the film.", "r²SCAN": 0.13, "LAK": 0.14, "HSE06": 0.15}, {"member": "In:Ga:Zn = 1:3:2, cooled at 10 K/ps", "note": "Over 5 values, with a standard error of about 0.10. In 1, the form leaves a lasting rearrangement of the film.", "r²SCAN": 0.2, "LAK": 0.22, "HSE06": 0.22}]}, {"quantity": "the mean over a film of the In 3d shift of the nearest metal to an H on metal at charge −1, with the hole, in eV", "methods_and_checks": ["Plane-wave PAW DFT in VASP 6.6.1, with the potentials In_d, Ga_d_GW, Zn, O and H, at 450 eV, in a periodic amorphous cell of about 72 metal atoms, made self-consistent at the one k-point (¼, ¼, ¼). Each run begins with a rough one in PBEsol, which in a charged cell gives a BRMIX warning, as it starts from neutral atoms. Every run is a single point at a structure that r²SCAN relaxed in our DFT code, in a cell that a learned potential had quenched. A defect's structure is a minimum from a search about one site. It needn't be the lowest there, nor its charge the stable one. The cell has one defect for about 100 O, and a uniform background cancels any charge. Its O are matched to the perfect film's by the least movement, which also names any vacant site, and a distance from the defect is from the nearest of that site and its H. r²SCAN and LAK are meta-GGAs, and HSE06 is a screened hybrid. A shift is a core electron's binding energy, as XPS sees it, less its element's mean in the perfect cell. An initial-state shift has no hole, and is that of the depth of r²SCAN's 1s level, for the metals too. A shift with the hole comes from the cost in total energy of taking an electron from one atom's O 1s, In 3d, Ga 2p or Zn 2p shell and out of the cell, while the valence electrons relax, without spin, and the atoms and the other core electrons are held. That cost less the 1s level's depth is set against its mean over eight O, or two atoms of that metal, drawn at random from the perfect cell, and the difference is added to the initial-state shift. A defect's cell is aligned with the perfect one on the levels of the half of the atoms that lie furthest from the defect. The atoms described are any hydroxyl's O, the nearest metal to any H on metal and, where electrons are trapped, the nearby metal or pair of metals whose spheres gain most s electrons in r²SCAN. Beside an H, those must also match the metals that hold the electrons in our DFT code. If that leaves no O or no metal, the most changed one is added, which is that within 4 Å whose 1s level the defect moves most, up or down. In, Ga and Zn count as bonded to O within 2.65, 2.35 and 2.5 Å, and to H within 2.45, 2.2 and 2.25, and H to O within 1.3. An initial-state shift can have the wrong sign beside a defect: in our first 450 or so defects, r²SCAN's hole added 0.4 to 1.0 eV at a hydroxyl, and took 0.3 to 1.0 eV from a metal with trapped electrons, 0.2 ± 0.1 from a hydride's metal and 0.1 ± 0.2 from an O beside a vacancy. Beside a charged defect that was alone, with no free carriers, the shifts would be roughly 0.2 eV higher for each positive charge and lower for each negative one, which can be 100% of them, and that isn't added. The few drawn atoms leave the zero of the shifts with a hole unsure by about 0.04 eV, or 8% of a shift of 0.5 eV. In five defects' cells, a cutoff of 600 eV or four k-points moved r²SCAN's shifts by at most 0.01 eV, or 2% of their mean size. Between gases, such shifts were within about 5% of those of PySCF with all electrons, though each metal had only two or three gases. No larger cell was tried, and no second code has repeated a film. Against hydroxyls' measured O 1s shifts in eight crystalline hydroxides and oxyhydroxides, r²SCAN's were 14% (0.16 eV) off on average, mostly too small, which passes our bar of 25%. LAK's and HSE06's were 12% off. In amorphous InGaZnO₄, ZnGa₂O₄ and ZnAl₂O₄, seven separations of O 1s from a metal's line, less the same in that metal's own oxide, were 92% (0.23 eV) off in r²SCAN, which misses that bar, though the sources themselves scatter by 0.1 to 0.3 eV. The shifts of metal–metal bonds in GaSe and InSe had the right sign and were 33% too small, but are too few for a test. No shift at a vacancy or a hydride was checked. Sites with no such form, which can be most of them, give no value. Two sites that lead to one form count once, and a quantity is over those that have it in all its methods. The methods share their atoms, so they can agree on a difference that is only the sample's scatter."], "members": [{"member": "In:Ga:Zn = 1:0:2, cooled at 10 K/ps", "note": "Over 4 values, with a standard error of about 0.10. In 4, the form is of a sort that usually isn't the lowest at this charge."}, {"member": "In:Ga:Zn = 1:3:2, cooled at 10 K/ps", "note": "Over 5 values, with a standard error of about 0.15. In 5, the form is of a sort that usually isn't the lowest at this charge. In 2, the form leaves a lasting rearrangement of the film.", "LAK": -0.1}]}, {"quantity": "the mean over a film of the O 1s shift of a hydroxyl's O at charge +1, with the hole, in eV", "methods_and_checks": ["Plane-wave PAW DFT in VASP 6.6.1, with the potentials In_d, Ga_d_GW, Zn, O and H, at 450 eV, in a periodic amorphous cell of about 72 metal atoms, made self-consistent at the one k-point (¼, ¼, ¼). Each run begins with a rough one in PBEsol, which in a charged cell gives a BRMIX warning, as it starts from neutral atoms. Every run is a single point at a structure that r²SCAN relaxed in our DFT code, in a cell that a learned potential had quenched. A defect's structure is a minimum from a search about one site. It needn't be the lowest there, nor its charge the stable one. The cell has one defect for about 100 O, and a uniform background cancels any charge. Its O are matched to the perfect film's by the least movement, which also names any vacant site, and a distance from the defect is from the nearest of that site and its H. r²SCAN and LAK are meta-GGAs, and HSE06 is a screened hybrid. A shift is a core electron's binding energy, as XPS sees it, less its element's mean in the perfect cell. An initial-state shift has no hole, and is that of the depth of r²SCAN's 1s level, for the metals too. A shift with the hole comes from the cost in total energy of taking an electron from one atom's O 1s, In 3d, Ga 2p or Zn 2p shell and out of the cell, while the valence electrons relax, without spin, and the atoms and the other core electrons are held. That cost less the 1s level's depth is set against its mean over eight O, or two atoms of that metal, drawn at random from the perfect cell, and the difference is added to the initial-state shift. A defect's cell is aligned with the perfect one on the levels of the half of the atoms that lie furthest from the defect. The atoms described are any hydroxyl's O, the nearest metal to any H on metal and, where electrons are trapped, the nearby metal or pair of metals whose spheres gain most s electrons in r²SCAN. Beside an H, those must also match the metals that hold the electrons in our DFT code. If that leaves no O or no metal, the most changed one is added, which is that within 4 Å whose 1s level the defect moves most, up or down. In, Ga and Zn count as bonded to O within 2.65, 2.35 and 2.5 Å, and to H within 2.45, 2.2 and 2.25, and H to O within 1.3. An initial-state shift can have the wrong sign beside a defect: in our first 450 or so defects, r²SCAN's hole added 0.4 to 1.0 eV at a hydroxyl, and took 0.3 to 1.0 eV from a metal with trapped electrons, 0.2 ± 0.1 from a hydride's metal and 0.1 ± 0.2 from an O beside a vacancy. Beside a charged defect that was alone, with no free carriers, the shifts would be roughly 0.2 eV higher for each positive charge and lower for each negative one, which can be 100% of them, and that isn't added. The few drawn atoms leave the zero of the shifts with a hole unsure by about 0.04 eV, or 8% of a shift of 0.5 eV. In five defects' cells, a cutoff of 600 eV or four k-points moved r²SCAN's shifts by at most 0.01 eV, or 2% of their mean size. Between gases, such shifts were within about 5% of those of PySCF with all electrons, though each metal had only two or three gases. No larger cell was tried, and no second code has repeated a film. Against hydroxyls' measured O 1s shifts in eight crystalline hydroxides and oxyhydroxides, r²SCAN's were 14% (0.16 eV) off on average, mostly too small, which passes our bar of 25%. LAK's and HSE06's were 12% off. In amorphous InGaZnO₄, ZnGa₂O₄ and ZnAl₂O₄, seven separations of O 1s from a metal's line, less the same in that metal's own oxide, were 92% (0.23 eV) off in r²SCAN, which misses that bar, though the sources themselves scatter by 0.1 to 0.3 eV. The shifts of metal–metal bonds in GaSe and InSe had the right sign and were 33% too small, but are too few for a test. No shift at a vacancy or a hydride was checked. Sites with no such form, which can be most of them, give no value. Two sites that lead to one form count once, and a quantity is over those that have it in all its methods. The methods share their atoms, so they can agree on a difference that is only the sample's scatter."], "members": [{"member": "In:Ga:Zn = 1:0:2, cooled at 10 K/ps", "note": "Over 27 values, with a standard error of about 0.08. In 4, the form lies over another that a wider search found at its site. In 1, the form relaxes to another structure in HSE06. In 5, the form leaves a lasting rearrangement of the film.", "r²SCAN": 1.56, "LAK": 1.71, "HSE06": 1.59}, {"member": "In:Ga:Zn = 1:1:2, cooled at 30 K/ps", "note": "Over 34 values, with a standard error of about 0.07. In 3, the form lies over another that a wider search found at its site. In 7, the form leaves a lasting rearrangement of the film.", "r²SCAN": 1.53, "LAK": 1.67, "HSE06": 1.57}, {"member": "In:Ga:Zn = 1:3:2, cooled at 10 K/ps", "note": "Over 35 values, with a standard error of about 0.07. In 4, the form lies over another that a wider search found at its site. In 4, the form leaves a lasting rearrangement of the film.", "r²SCAN": 1.43, "LAK": 1.56, "HSE06": 1.45}], "agreement": {"margin": 0.11, "all methods": {"on_each_member's_sign": {"agree": 3, "disagree": 0}, "on_each_pair's_order": {"agree": 1, "disagree": 0, "too_close_to_tell": 2}}, "LAK against r²SCAN": {"on_each_member's_sign": {"agree": 3, "disagree": 0}, "on_each_pair's_order": {"agree": 1, "disagree": 0, "too_close_to_tell": 2}, "mean_difference": 0.14, "mean_absolute_difference_as_percent_of_the_mean_size": 9.3, "mean_absolute_difference_in_changes_between_members_as_percent_of_their_mean_size": null}, "HSE06 against r²SCAN": {"on_each_member's_sign": {"agree": 3, "disagree": 0}, "on_each_pair's_order": {"agree": 1, "disagree": 0, "too_close_to_tell": 2}, "mean_difference": 0.03, "mean_absolute_difference_as_percent_of_the_mean_size": 2.0, "mean_absolute_difference_in_changes_between_members_as_percent_of_their_mean_size": null}}}, {"quantity": "the mean over a film of the O 1s shift of a hydroxyl's O at charge −1 (with two electrons trapped on metals), with the hole, in eV", "methods_and_checks": ["Plane-wave PAW DFT in VASP 6.6.1, with the potentials In_d, Ga_d_GW, Zn, O and H, at 450 eV, in a periodic amorphous cell of about 72 metal atoms, made self-consistent at the one k-point (¼, ¼, ¼). Each run begins with a rough one in PBEsol, which in a charged cell gives a BRMIX warning, as it starts from neutral atoms. Every run is a single point at a structure that r²SCAN relaxed in our DFT code, in a cell that a learned potential had quenched. A defect's structure is a minimum from a search about one site. It needn't be the lowest there, nor its charge the stable one. The cell has one defect for about 100 O, and a uniform background cancels any charge. Its O are matched to the perfect film's by the least movement, which also names any vacant site, and a distance from the defect is from the nearest of that site and its H. r²SCAN and LAK are meta-GGAs, and HSE06 is a screened hybrid. A shift is a core electron's binding energy, as XPS sees it, less its element's mean in the perfect cell. An initial-state shift has no hole, and is that of the depth of r²SCAN's 1s level, for the metals too. A shift with the hole comes from the cost in total energy of taking an electron from one atom's O 1s, In 3d, Ga 2p or Zn 2p shell and out of the cell, while the valence electrons relax, without spin, and the atoms and the other core electrons are held. That cost less the 1s level's depth is set against its mean over eight O, or two atoms of that metal, drawn at random from the perfect cell, and the difference is added to the initial-state shift. A defect's cell is aligned with the perfect one on the levels of the half of the atoms that lie furthest from the defect. The atoms described are any hydroxyl's O, the nearest metal to any H on metal and, where electrons are trapped, the nearby metal or pair of metals whose spheres gain most s electrons in r²SCAN. Beside an H, those must also match the metals that hold the electrons in our DFT code. If that leaves no O or no metal, the most changed one is added, which is that within 4 Å whose 1s level the defect moves most, up or down. In, Ga and Zn count as bonded to O within 2.65, 2.35 and 2.5 Å, and to H within 2.45, 2.2 and 2.25, and H to O within 1.3. An initial-state shift can have the wrong sign beside a defect: in our first 450 or so defects, r²SCAN's hole added 0.4 to 1.0 eV at a hydroxyl, and took 0.3 to 1.0 eV from a metal with trapped electrons, 0.2 ± 0.1 from a hydride's metal and 0.1 ± 0.2 from an O beside a vacancy. Beside a charged defect that was alone, with no free carriers, the shifts would be roughly 0.2 eV higher for each positive charge and lower for each negative one, which can be 100% of them, and that isn't added. The few drawn atoms leave the zero of the shifts with a hole unsure by about 0.04 eV, or 8% of a shift of 0.5 eV. In five defects' cells, a cutoff of 600 eV or four k-points moved r²SCAN's shifts by at most 0.01 eV, or 2% of their mean size. Between gases, such shifts were within about 5% of those of PySCF with all electrons, though each metal had only two or three gases. No larger cell was tried, and no second code has repeated a film. Against hydroxyls' measured O 1s shifts in eight crystalline hydroxides and oxyhydroxides, r²SCAN's were 14% (0.16 eV) off on average, mostly too small, which passes our bar of 25%. LAK's and HSE06's were 12% off. In amorphous InGaZnO₄, ZnGa₂O₄ and ZnAl₂O₄, seven separations of O 1s from a metal's line, less the same in that metal's own oxide, were 92% (0.23 eV) off in r²SCAN, which misses that bar, though the sources themselves scatter by 0.1 to 0.3 eV. The shifts of metal–metal bonds in GaSe and InSe had the right sign and were 33% too small, but are too few for a test. No shift at a vacancy or a hydride was checked. Sites with no such form, which can be most of them, give no value. Two sites that lead to one form count once, and a quantity is over those that have it in all its methods. The methods share their atoms, so they can agree on a difference that is only the sample's scatter."], "members": [{"member": "In:Ga:Zn = 1:0:2, cooled at 10 K/ps", "note": "Over 29 values, with a standard error of about 0.08. In 24, the form is shallow in r²SCAN, and may ionise in a larger cell. In 7, the form lies over another that a wider search found at its site. In 29, the form is of a sort that in HSE06 is almost never as stable as charge +1, except in Ga-rich films with no In. In 17, the form leaves a lasting rearrangement of the film.", "r²SCAN": 1.31, "LAK": 1.43, "HSE06": 1.3}, {"member": "In:Ga:Zn = 1:1:2, cooled at 30 K/ps", "note": "Over 33 values, with a standard error of about 0.08. In 20, the form leaves a lasting rearrangement of the film. In 33, the form is of a sort that in HSE06 is almost never as stable as charge +1, except in Ga-rich films with no In. In 1, the form relaxes to another structure in HSE06. In 17, the form is shallow in r²SCAN, and may ionise in a larger cell. In 8, the form lies over another that a wider search found at its site.", "r²SCAN": 1.05, "LAK": 1.15, "HSE06": 1.04}, {"member": "In:Ga:Zn = 1:3:2, cooled at 10 K/ps", "note": "Over 33 values, with a standard error of about 0.09. In 33, the form is of a sort that in HSE06 is almost never as stable as charge +1, except in Ga-rich films with no In. In 13, the form leaves a lasting rearrangement of the film. In 5, the form is shallow in r²SCAN, and may ionise in a larger cell. In 8, the form lies over another that a wider search found at its site.", "r²SCAN": 0.87, "LAK": 0.99, "HSE06": 0.86}], "agreement": {"all methods": {"on_each_member's_sign": {"agree": 3, "disagree": 0}, "on_each_pair's_order": {"agree": 3, "disagree": 0}}, "LAK against r²SCAN": {"on_each_member's_sign": {"agree": 3, "disagree": 0}, "on_each_pair's_order": {"agree": 3, "disagree": 0}, "mean_difference": 0.113, "mean_absolute_difference_as_percent_of_the_mean_size": 10.5, "mean_absolute_difference_in_changes_between_members_as_percent_of_their_mean_size": 4.5}, "HSE06 against r²SCAN": {"on_each_member's_sign": {"agree": 3, "disagree": 0}, "on_each_pair's_order": {"agree": 3, "disagree": 0}, "mean_difference": -0.01, "mean_absolute_difference_as_percent_of_the_mean_size": 0.9, "mean_absolute_difference_in_changes_between_members_as_percent_of_their_mean_size": 0.0}}}, {"quantity": "the mean over a film of the O 1s shift of the most changed O within 4 Å at charge −1, with the hole, in eV", "methods_and_checks": ["Plane-wave PAW DFT in VASP 6.6.1, with the potentials In_d, Ga_d_GW, Zn, O and H, at 450 eV, in a periodic amorphous cell of about 72 metal atoms, made self-consistent at the one k-point (¼, ¼, ¼). Each run begins with a rough one in PBEsol, which in a charged cell gives a BRMIX warning, as it starts from neutral atoms. Every run is a single point at a structure that r²SCAN relaxed in our DFT code, in a cell that a learned potential had quenched. A defect's structure is a minimum from a search about one site. It needn't be the lowest there, nor its charge the stable one. The cell has one defect for about 100 O, and a uniform background cancels any charge. Its O are matched to the perfect film's by the least movement, which also names any vacant site, and a distance from the defect is from the nearest of that site and its H. r²SCAN and LAK are meta-GGAs, and HSE06 is a screened hybrid. A shift is a core electron's binding energy, as XPS sees it, less its element's mean in the perfect cell. An initial-state shift has no hole, and is that of the depth of r²SCAN's 1s level, for the metals too. A shift with the hole comes from the cost in total energy of taking an electron from one atom's O 1s, In 3d, Ga 2p or Zn 2p shell and out of the cell, while the valence electrons relax, without spin, and the atoms and the other core electrons are held. That cost less the 1s level's depth is set against its mean over eight O, or two atoms of that metal, drawn at random from the perfect cell, and the difference is added to the initial-state shift. A defect's cell is aligned with the perfect one on the levels of the half of the atoms that lie furthest from the defect. The atoms described are any hydroxyl's O, the nearest metal to any H on metal and, where electrons are trapped, the nearby metal or pair of metals whose spheres gain most s electrons in r²SCAN. Beside an H, those must also match the metals that hold the electrons in our DFT code. If that leaves no O or no metal, the most changed one is added, which is that within 4 Å whose 1s level the defect moves most, up or down. In, Ga and Zn count as bonded to O within 2.65, 2.35 and 2.5 Å, and to H within 2.45, 2.2 and 2.25, and H to O within 1.3. An initial-state shift can have the wrong sign beside a defect: in our first 450 or so defects, r²SCAN's hole added 0.4 to 1.0 eV at a hydroxyl, and took 0.3 to 1.0 eV from a metal with trapped electrons, 0.2 ± 0.1 from a hydride's metal and 0.1 ± 0.2 from an O beside a vacancy. Beside a charged defect that was alone, with no free carriers, the shifts would be roughly 0.2 eV higher for each positive charge and lower for each negative one, which can be 100% of them, and that isn't added. The few drawn atoms leave the zero of the shifts with a hole unsure by about 0.04 eV, or 8% of a shift of 0.5 eV. In five defects' cells, a cutoff of 600 eV or four k-points moved r²SCAN's shifts by at most 0.01 eV, or 2% of their mean size. Between gases, such shifts were within about 5% of those of PySCF with all electrons, though each metal had only two or three gases. No larger cell was tried, and no second code has repeated a film. Against hydroxyls' measured O 1s shifts in eight crystalline hydroxides and oxyhydroxides, r²SCAN's were 14% (0.16 eV) off on average, mostly too small, which passes our bar of 25%. LAK's and HSE06's were 12% off. In amorphous InGaZnO₄, ZnGa₂O₄ and ZnAl₂O₄, seven separations of O 1s from a metal's line, less the same in that metal's own oxide, were 92% (0.23 eV) off in r²SCAN, which misses that bar, though the sources themselves scatter by 0.1 to 0.3 eV. The shifts of metal–metal bonds in GaSe and InSe had the right sign and were 33% too small, but are too few for a test. No shift at a vacancy or a hydride was checked. Sites with no such form, which can be most of them, give no value. Two sites that lead to one form count once, and a quantity is over those that have it in all its methods. The methods share their atoms, so they can agree on a difference that is only the sample's scatter."], "members": [{"member": "In:Ga:Zn = 1:0:2, cooled at 10 K/ps", "note": "Over 28 values, with a standard error of about 0.07. In 8, the form leaves a lasting rearrangement of the film. In 28, the form is of a sort that usually isn't the lowest at this charge. In 2, the form is shallow in r²SCAN, and may ionise in a larger cell. In 2, the form relaxes to another structure in HSE06.", "LAK": -0.3, "HSE06": -0.3}, {"member": "In:Ga:Zn = 1:1:2, cooled at 30 K/ps", "note": "Over 33 values, with a standard error of about 0.07. In 33, the form is of a sort that usually isn't the lowest at this charge. In 13, the form leaves a lasting rearrangement of the film. In 1, the form lies over another that a wider search found at its site."}, {"member": "In:Ga:Zn = 1:3:2, cooled at 10 K/ps", "note": "Over 31 values, with a standard error of about 0.08. In 31, the form is of a sort that usually isn't the lowest at this charge. In 1, the form relaxes to another structure in HSE06. In 8, the form leaves a lasting rearrangement of the film. In 1, the form lies over another that a wider search found at its site.", "r²SCAN": -0.32, "LAK": -0.33, "HSE06": -0.33}]}, {"quantity": "the mean over a film of the Zn 2p shift of a metal with a share of the trapped electrons at charge −1 (with two electrons trapped on metals), with the hole, in eV", "methods_and_checks": ["Plane-wave PAW DFT in VASP 6.6.1, with the potentials In_d, Ga_d_GW, Zn, O and H, at 450 eV, in a periodic amorphous cell of about 72 metal atoms, made self-consistent at the one k-point (¼, ¼, ¼). Each run begins with a rough one in PBEsol, which in a charged cell gives a BRMIX warning, as it starts from neutral atoms. Every run is a single point at a structure that r²SCAN relaxed in our DFT code, in a cell that a learned potential had quenched. A defect's structure is a minimum from a search about one site. It needn't be the lowest there, nor its charge the stable one. The cell has one defect for about 100 O, and a uniform background cancels any charge. Its O are matched to the perfect film's by the least movement, which also names any vacant site, and a distance from the defect is from the nearest of that site and its H. r²SCAN and LAK are meta-GGAs, and HSE06 is a screened hybrid. A shift is a core electron's binding energy, as XPS sees it, less its element's mean in the perfect cell. An initial-state shift has no hole, and is that of the depth of r²SCAN's 1s level, for the metals too. A shift with the hole comes from the cost in total energy of taking an electron from one atom's O 1s, In 3d, Ga 2p or Zn 2p shell and out of the cell, while the valence electrons relax, without spin, and the atoms and the other core electrons are held. That cost less the 1s level's depth is set against its mean over eight O, or two atoms of that metal, drawn at random from the perfect cell, and the difference is added to the initial-state shift. A defect's cell is aligned with the perfect one on the levels of the half of the atoms that lie furthest from the defect. The atoms described are any hydroxyl's O, the nearest metal to any H on metal and, where electrons are trapped, the nearby metal or pair of metals whose spheres gain most s electrons in r²SCAN. Beside an H, those must also match the metals that hold the electrons in our DFT code. If that leaves no O or no metal, the most changed one is added, which is that within 4 Å whose 1s level the defect moves most, up or down. In, Ga and Zn count as bonded to O within 2.65, 2.35 and 2.5 Å, and to H within 2.45, 2.2 and 2.25, and H to O within 1.3. An initial-state shift can have the wrong sign beside a defect: in our first 450 or so defects, r²SCAN's hole added 0.4 to 1.0 eV at a hydroxyl, and took 0.3 to 1.0 eV from a metal with trapped electrons, 0.2 ± 0.1 from a hydride's metal and 0.1 ± 0.2 from an O beside a vacancy. Beside a charged defect that was alone, with no free carriers, the shifts would be roughly 0.2 eV higher for each positive charge and lower for each negative one, which can be 100% of them, and that isn't added. The few drawn atoms leave the zero of the shifts with a hole unsure by about 0.04 eV, or 8% of a shift of 0.5 eV. In five defects' cells, a cutoff of 600 eV or four k-points moved r²SCAN's shifts by at most 0.01 eV, or 2% of their mean size. Between gases, such shifts were within about 5% of those of PySCF with all electrons, though each metal had only two or three gases. No larger cell was tried, and no second code has repeated a film. Against hydroxyls' measured O 1s shifts in eight crystalline hydroxides and oxyhydroxides, r²SCAN's were 14% (0.16 eV) off on average, mostly too small, which passes our bar of 25%. LAK's and HSE06's were 12% off. In amorphous InGaZnO₄, ZnGa₂O₄ and ZnAl₂O₄, seven separations of O 1s from a metal's line, less the same in that metal's own oxide, were 92% (0.23 eV) off in r²SCAN, which misses that bar, though the sources themselves scatter by 0.1 to 0.3 eV. The shifts of metal–metal bonds in GaSe and InSe had the right sign and were 33% too small, but are too few for a test. No shift at a vacancy or a hydride was checked. Sites with no such form, which can be most of them, give no value. Two sites that lead to one form count once, and a quantity is over those that have it in all its methods. The methods share their atoms, so they can agree on a difference that is only the sample's scatter."], "members": [{"member": "In:Ga:Zn = 1:0:2, cooled at 10 K/ps", "note": "Over 16 values, with a standard error of about 0.09. In 13, the form is shallow in r²SCAN, and may ionise in a larger cell. In 4, the form lies over another that a wider search found at its site. In 16, the form is of a sort that in HSE06 is almost never as stable as charge +1, except in Ga-rich films with no In. In 10, the form leaves a lasting rearrangement of the film.", "r²SCAN": -0.04, "HSE06": -0.14}, {"member": "In:Ga:Zn = 1:1:2, cooled at 30 K/ps", "note": "Over 11 values, with a standard error of about 0.09. In 5, the form lies over another that a wider search found at its site. In 11, the form is of a sort that in HSE06 is almost never as stable as charge +1, except in Ga-rich films with no In. In 7, the form leaves a lasting rearrangement of the film. In 3, the form is shallow in r²SCAN, and may ionise in a larger cell.", "r²SCAN": 0.01, "LAK": -0.05, "HSE06": -0.05}, {"member": "In:Ga:Zn = 1:3:2, cooled at 10 K/ps", "note": "Over 6 values, with a standard error of about 0.11. In 3, the form leaves a lasting rearrangement of the film. In 6, the form is of a sort that in HSE06 is almost never as stable as charge +1, except in Ga-rich films with no In. In 1, the form lies over another that a wider search found at its site.", "r²SCAN": -0.08, "LAK": -0.13, "HSE06": -0.15}]}, {"quantity": "the mean over a film of the Zn 2p shift of the most changed metal within 4 Å at charge +1, with the hole, in eV", "methods_and_checks": ["Plane-wave PAW DFT in VASP 6.6.1, with the potentials In_d, Ga_d_GW, Zn, O and H, at 450 eV, in a periodic amorphous cell of about 72 metal atoms, made self-consistent at the one k-point (¼, ¼, ¼). Each run begins with a rough one in PBEsol, which in a charged cell gives a BRMIX warning, as it starts from neutral atoms. Every run is a single point at a structure that r²SCAN relaxed in our DFT code, in a cell that a learned potential had quenched. A defect's structure is a minimum from a search about one site. It needn't be the lowest there, nor its charge the stable one. The cell has one defect for about 100 O, and a uniform background cancels any charge. Its O are matched to the perfect film's by the least movement, which also names any vacant site, and a distance from the defect is from the nearest of that site and its H. r²SCAN and LAK are meta-GGAs, and HSE06 is a screened hybrid. A shift is a core electron's binding energy, as XPS sees it, less its element's mean in the perfect cell. An initial-state shift has no hole, and is that of the depth of r²SCAN's 1s level, for the metals too. A shift with the hole comes from the cost in total energy of taking an electron from one atom's O 1s, In 3d, Ga 2p or Zn 2p shell and out of the cell, while the valence electrons relax, without spin, and the atoms and the other core electrons are held. That cost less the 1s level's depth is set against its mean over eight O, or two atoms of that metal, drawn at random from the perfect cell, and the difference is added to the initial-state shift. A defect's cell is aligned with the perfect one on the levels of the half of the atoms that lie furthest from the defect. The atoms described are any hydroxyl's O, the nearest metal to any H on metal and, where electrons are trapped, the nearby metal or pair of metals whose spheres gain most s electrons in r²SCAN. Beside an H, those must also match the metals that hold the electrons in our DFT code. If that leaves no O or no metal, the most changed one is added, which is that within 4 Å whose 1s level the defect moves most, up or down. In, Ga and Zn count as bonded to O within 2.65, 2.35 and 2.5 Å, and to H within 2.45, 2.2 and 2.25, and H to O within 1.3. An initial-state shift can have the wrong sign beside a defect: in our first 450 or so defects, r²SCAN's hole added 0.4 to 1.0 eV at a hydroxyl, and took 0.3 to 1.0 eV from a metal with trapped electrons, 0.2 ± 0.1 from a hydride's metal and 0.1 ± 0.2 from an O beside a vacancy. Beside a charged defect that was alone, with no free carriers, the shifts would be roughly 0.2 eV higher for each positive charge and lower for each negative one, which can be 100% of them, and that isn't added. The few drawn atoms leave the zero of the shifts with a hole unsure by about 0.04 eV, or 8% of a shift of 0.5 eV. In five defects' cells, a cutoff of 600 eV or four k-points moved r²SCAN's shifts by at most 0.01 eV, or 2% of their mean size. Between gases, such shifts were within about 5% of those of PySCF with all electrons, though each metal had only two or three gases. No larger cell was tried, and no second code has repeated a film. Against hydroxyls' measured O 1s shifts in eight crystalline hydroxides and oxyhydroxides, r²SCAN's were 14% (0.16 eV) off on average, mostly too small, which passes our bar of 25%. LAK's and HSE06's were 12% off. In amorphous InGaZnO₄, ZnGa₂O₄ and ZnAl₂O₄, seven separations of O 1s from a metal's line, less the same in that metal's own oxide, were 92% (0.23 eV) off in r²SCAN, which misses that bar, though the sources themselves scatter by 0.1 to 0.3 eV. The shifts of metal–metal bonds in GaSe and InSe had the right sign and were 33% too small, but are too few for a test. No shift at a vacancy or a hydride was checked. Sites with no such form, which can be most of them, give no value. Two sites that lead to one form count once, and a quantity is over those that have it in all its methods. The methods share their atoms, so they can agree on a difference that is only the sample's scatter."], "members": [{"member": "In:Ga:Zn = 1:0:2, cooled at 10 K/ps", "note": "Over 21 values, with a standard error of about 0.05. In 3, the form lies over another that a wider search found at its site. In 1, the form relaxes to another structure in HSE06. In 3, the form leaves a lasting rearrangement of the film.", "r²SCAN": 0.25, "LAK": 0.25, "HSE06": 0.26}, {"member": "In:Ga:Zn = 1:1:2, cooled at 30 K/ps", "note": "Over 17 values, with a standard error of about 0.07. In 3, the form lies over another that a wider search found at its site. In 4, the form leaves a lasting rearrangement of the film.", "r²SCAN": 0.21, "LAK": 0.21, "HSE06": 0.23}, {"member": "In:Ga:Zn = 1:3:2, cooled at 10 K/ps", "note": "Over 15 values, with a standard error of about 0.07. In 1, the form lies over another that a wider search found at its site. In 1, the form leaves a lasting rearrangement of the film.", "r²SCAN": 0.36, "LAK": 0.36, "HSE06": 0.38}], "agreement": {"margin": 0.11, "all methods": {"on_each_member's_sign": {"agree": 3, "disagree": 0}, "on_each_pair's_order": {"agree": 1, "disagree": 0, "too_close_to_tell": 2}}, "LAK against r²SCAN": {"on_each_member's_sign": {"agree": 3, "disagree": 0}, "on_each_pair's_order": {"agree": 1, "disagree": 0, "too_close_to_tell": 2}, "mean_difference": 0.0, "mean_absolute_difference_as_percent_of_the_mean_size": 0.0, "mean_absolute_difference_in_changes_between_members_as_percent_of_their_mean_size": null}, "HSE06 against r²SCAN": {"on_each_member's_sign": {"agree": 3, "disagree": 0}, "on_each_pair's_order": {"agree": 1, "disagree": 0, "too_close_to_tell": 2}, "mean_difference": 0.0167, "mean_absolute_difference_as_percent_of_the_mean_size": 6.1, "mean_absolute_difference_in_changes_between_members_as_percent_of_their_mean_size": null}}}, {"quantity": "the mean over a film of the Zn 2p shift of the nearest metal to an H on metal at charge −1, with the hole, in eV", "methods_and_checks": ["Plane-wave PAW DFT in VASP 6.6.1, with the potentials In_d, Ga_d_GW, Zn, O and H, at 450 eV, in a periodic amorphous cell of about 72 metal atoms, made self-consistent at the one k-point (¼, ¼, ¼). Each run begins with a rough one in PBEsol, which in a charged cell gives a BRMIX warning, as it starts from neutral atoms. Every run is a single point at a structure that r²SCAN relaxed in our DFT code, in a cell that a learned potential had quenched. A defect's structure is a minimum from a search about one site. It needn't be the lowest there, nor its charge the stable one. The cell has one defect for about 100 O, and a uniform background cancels any charge. Its O are matched to the perfect film's by the least movement, which also names any vacant site, and a distance from the defect is from the nearest of that site and its H. r²SCAN and LAK are meta-GGAs, and HSE06 is a screened hybrid. A shift is a core electron's binding energy, as XPS sees it, less its element's mean in the perfect cell. An initial-state shift has no hole, and is that of the depth of r²SCAN's 1s level, for the metals too. A shift with the hole comes from the cost in total energy of taking an electron from one atom's O 1s, In 3d, Ga 2p or Zn 2p shell and out of the cell, while the valence electrons relax, without spin, and the atoms and the other core electrons are held. That cost less the 1s level's depth is set against its mean over eight O, or two atoms of that metal, drawn at random from the perfect cell, and the difference is added to the initial-state shift. A defect's cell is aligned with the perfect one on the levels of the half of the atoms that lie furthest from the defect. The atoms described are any hydroxyl's O, the nearest metal to any H on metal and, where electrons are trapped, the nearby metal or pair of metals whose spheres gain most s electrons in r²SCAN. Beside an H, those must also match the metals that hold the electrons in our DFT code. If that leaves no O or no metal, the most changed one is added, which is that within 4 Å whose 1s level the defect moves most, up or down. In, Ga and Zn count as bonded to O within 2.65, 2.35 and 2.5 Å, and to H within 2.45, 2.2 and 2.25, and H to O within 1.3. An initial-state shift can have the wrong sign beside a defect: in our first 450 or so defects, r²SCAN's hole added 0.4 to 1.0 eV at a hydroxyl, and took 0.3 to 1.0 eV from a metal with trapped electrons, 0.2 ± 0.1 from a hydride's metal and 0.1 ± 0.2 from an O beside a vacancy. Beside a charged defect that was alone, with no free carriers, the shifts would be roughly 0.2 eV higher for each positive charge and lower for each negative one, which can be 100% of them, and that isn't added. The few drawn atoms leave the zero of the shifts with a hole unsure by about 0.04 eV, or 8% of a shift of 0.5 eV. In five defects' cells, a cutoff of 600 eV or four k-points moved r²SCAN's shifts by at most 0.01 eV, or 2% of their mean size. Between gases, such shifts were within about 5% of those of PySCF with all electrons, though each metal had only two or three gases. No larger cell was tried, and no second code has repeated a film. Against hydroxyls' measured O 1s shifts in eight crystalline hydroxides and oxyhydroxides, r²SCAN's were 14% (0.16 eV) off on average, mostly too small, which passes our bar of 25%. LAK's and HSE06's were 12% off. In amorphous InGaZnO₄, ZnGa₂O₄ and ZnAl₂O₄, seven separations of O 1s from a metal's line, less the same in that metal's own oxide, were 92% (0.23 eV) off in r²SCAN, which misses that bar, though the sources themselves scatter by 0.1 to 0.3 eV. The shifts of metal–metal bonds in GaSe and InSe had the right sign and were 33% too small, but are too few for a test. No shift at a vacancy or a hydride was checked. Sites with no such form, which can be most of them, give no value. Two sites that lead to one form count once, and a quantity is over those that have it in all its methods. The methods share their atoms, so they can agree on a difference that is only the sample's scatter."], "members": [{"member": "In:Ga:Zn = 1:0:2, cooled at 10 K/ps", "note": "Over 24 values, with a standard error of about 0.05. In 8, the form leaves a lasting rearrangement of the film. In 24, the form is of a sort that usually isn't the lowest at this charge. In 2, the form is shallow in r²SCAN, and may ionise in a larger cell. In 2, the form relaxes to another structure in HSE06.", "r²SCAN": 0.05, "LAK": 0.0, "HSE06": 0.01}, {"member": "In:Ga:Zn = 1:1:2, cooled at 30 K/ps", "note": "Over 22 values, with a standard error of about 0.06. In 22, the form is of a sort that usually isn't the lowest at this charge. In 8, the form leaves a lasting rearrangement of the film. In 1, the form lies over another that a wider search found at its site.", "r²SCAN": -0.05, "LAK": -0.08, "HSE06": -0.06}, {"member": "In:Ga:Zn = 1:3:2, cooled at 10 K/ps", "note": "Over 14 values, with a standard error of about 0.06. In 14, the form is of a sort that usually isn't the lowest at this charge. In 1, the form relaxes to another structure in HSE06. In 3, the form leaves a lasting rearrangement of the film.", "r²SCAN": -0.04, "LAK": -0.07, "HSE06": -0.06}], "agreement": {"margin": 0.09, "all methods": {"on_each_member's_sign": {"agree": 0, "disagree": 0, "too_close_to_tell": 3}, "on_each_pair's_order": {"agree": 0, "disagree": 0, "too_close_to_tell": 3}}, "LAK against r²SCAN": {"on_each_member's_sign": {"agree": 0, "disagree": 0, "too_close_to_tell": 3}, "on_each_pair's_order": {"agree": 0, "disagree": 0, "too_close_to_tell": 3}, "mean_difference": -0.0367, "mean_absolute_difference_as_percent_of_the_mean_size": null, "mean_absolute_difference_in_changes_between_members_as_percent_of_their_mean_size": null}, "HSE06 against r²SCAN": {"on_each_member's_sign": {"agree": 0, "disagree": 0, "too_close_to_tell": 3}, "on_each_pair's_order": {"agree": 0, "disagree": 0, "too_close_to_tell": 3}, "mean_difference": -0.0233, "mean_absolute_difference_as_percent_of_the_mean_size": null, "mean_absolute_difference_in_changes_between_members_as_percent_of_their_mean_size": null}}}, {"quantity": "the mean over a film of the change from the perfect film in the mean initial-state shift of the O other than a hydroxyl's within 4 Å of the defect at charge +1, in eV", "methods_and_checks": ["Plane-wave PAW DFT in VASP 6.6.1, with the potentials In_d, Ga_d_GW, Zn, O and H, at 450 eV, in a periodic amorphous cell of about 72 metal atoms, made self-consistent at the one k-point (¼, ¼, ¼). Each run begins with a rough one in PBEsol, which in a charged cell gives a BRMIX warning, as it starts from neutral atoms. Every run is a single point at a structure that r²SCAN relaxed in our DFT code, in a cell that a learned potential had quenched. A defect's structure is a minimum from a search about one site. It needn't be the lowest there, nor its charge the stable one. The cell has one defect for about 100 O, and a uniform background cancels any charge. Its O are matched to the perfect film's by the least movement, which also names any vacant site, and a distance from the defect is from the nearest of that site and its H. r²SCAN and LAK are meta-GGAs, and HSE06 is a screened hybrid. A shift is a core electron's binding energy, as XPS sees it, less its element's mean in the perfect cell. An initial-state shift has no hole, and is that of the depth of r²SCAN's 1s level, for the metals too. A shift with the hole comes from the cost in total energy of taking an electron from one atom's O 1s, In 3d, Ga 2p or Zn 2p shell and out of the cell, while the valence electrons relax, without spin, and the atoms and the other core electrons are held. That cost less the 1s level's depth is set against its mean over eight O, or two atoms of that metal, drawn at random from the perfect cell, and the difference is added to the initial-state shift. A defect's cell is aligned with the perfect one on the levels of the half of the atoms that lie furthest from the defect. The atoms described are any hydroxyl's O, the nearest metal to any H on metal and, where electrons are trapped, the nearby metal or pair of metals whose spheres gain most s electrons in r²SCAN. Beside an H, those must also match the metals that hold the electrons in our DFT code. If that leaves no O or no metal, the most changed one is added, which is that within 4 Å whose 1s level the defect moves most, up or down. In, Ga and Zn count as bonded to O within 2.65, 2.35 and 2.5 Å, and to H within 2.45, 2.2 and 2.25, and H to O within 1.3. An initial-state shift can have the wrong sign beside a defect: in our first 450 or so defects, r²SCAN's hole added 0.4 to 1.0 eV at a hydroxyl, and took 0.3 to 1.0 eV from a metal with trapped electrons, 0.2 ± 0.1 from a hydride's metal and 0.1 ± 0.2 from an O beside a vacancy. Beside a charged defect that was alone, with no free carriers, the shifts would be roughly 0.2 eV higher for each positive charge and lower for each negative one, which can be 100% of them, and that isn't added. The few drawn atoms leave the zero of the shifts with a hole unsure by about 0.04 eV, or 8% of a shift of 0.5 eV. In five defects' cells, a cutoff of 600 eV or four k-points moved r²SCAN's shifts by at most 0.01 eV, or 2% of their mean size. Between gases, such shifts were within about 5% of those of PySCF with all electrons, though each metal had only two or three gases. No larger cell was tried, and no second code has repeated a film. Against hydroxyls' measured O 1s shifts in eight crystalline hydroxides and oxyhydroxides, r²SCAN's were 14% (0.16 eV) off on average, mostly too small, which passes our bar of 25%. LAK's and HSE06's were 12% off. In amorphous InGaZnO₄, ZnGa₂O₄ and ZnAl₂O₄, seven separations of O 1s from a metal's line, less the same in that metal's own oxide, were 92% (0.23 eV) off in r²SCAN, which misses that bar, though the sources themselves scatter by 0.1 to 0.3 eV. The shifts of metal–metal bonds in GaSe and InSe had the right sign and were 33% too small, but are too few for a test. No shift at a vacancy or a hydride was checked. Sites with no such form, which can be most of them, give no value. Two sites that lead to one form count once, and a quantity is over those that have it in all its methods. The methods share their atoms, so they can agree on a difference that is only the sample's scatter."], "members": [{"member": "In:Ga:Zn = 1:0:2, cooled at 10 K/ps", "note": "Over 27 values, with a standard error of about 0.02. In 4, the form lies over another that a wider search found at its site. In 1, the form relaxes to another structure in HSE06. In 5, the form leaves a lasting rearrangement of the film.", "r²SCAN": 0.08}, {"member": "In:Ga:Zn = 1:1:2, cooled at 30 K/ps", "note": "Over 34 values, with a standard error of about 0.01. In 3, the form lies over another that a wider search found at its site. In 7, the form leaves a lasting rearrangement of the film.", "r²SCAN": 0.11}, {"member": "In:Ga:Zn = 1:3:2, cooled at 10 K/ps", "note": "Over 35 values, with a standard error of about 0.01. In 4, the form lies over another that a wider search found at its site. In 4, the form leaves a lasting rearrangement of the film."}]}, {"quantity": "the mean over a film of the change from the perfect film in the mean initial-state shift of the O other than a hydroxyl's within 4 Å of the defect at charge −1 (with two electrons trapped on metals), in eV", "methods_and_checks": ["Plane-wave PAW DFT in VASP 6.6.1, with the potentials In_d, Ga_d_GW, Zn, O and H, at 450 eV, in a periodic amorphous cell of about 72 metal atoms, made self-consistent at the one k-point (¼, ¼, ¼). Each run begins with a rough one in PBEsol, which in a charged cell gives a BRMIX warning, as it starts from neutral atoms. Every run is a single point at a structure that r²SCAN relaxed in our DFT code, in a cell that a learned potential had quenched. A defect's structure is a minimum from a search about one site. It needn't be the lowest there, nor its charge the stable one. The cell has one defect for about 100 O, and a uniform background cancels any charge. Its O are matched to the perfect film's by the least movement, which also names any vacant site, and a distance from the defect is from the nearest of that site and its H. r²SCAN and LAK are meta-GGAs, and HSE06 is a screened hybrid. A shift is a core electron's binding energy, as XPS sees it, less its element's mean in the perfect cell. An initial-state shift has no hole, and is that of the depth of r²SCAN's 1s level, for the metals too. A shift with the hole comes from the cost in total energy of taking an electron from one atom's O 1s, In 3d, Ga 2p or Zn 2p shell and out of the cell, while the valence electrons relax, without spin, and the atoms and the other core electrons are held. That cost less the 1s level's depth is set against its mean over eight O, or two atoms of that metal, drawn at random from the perfect cell, and the difference is added to the initial-state shift. A defect's cell is aligned with the perfect one on the levels of the half of the atoms that lie furthest from the defect. The atoms described are any hydroxyl's O, the nearest metal to any H on metal and, where electrons are trapped, the nearby metal or pair of metals whose spheres gain most s electrons in r²SCAN. Beside an H, those must also match the metals that hold the electrons in our DFT code. If that leaves no O or no metal, the most changed one is added, which is that within 4 Å whose 1s level the defect moves most, up or down. In, Ga and Zn count as bonded to O within 2.65, 2.35 and 2.5 Å, and to H within 2.45, 2.2 and 2.25, and H to O within 1.3. An initial-state shift can have the wrong sign beside a defect: in our first 450 or so defects, r²SCAN's hole added 0.4 to 1.0 eV at a hydroxyl, and took 0.3 to 1.0 eV from a metal with trapped electrons, 0.2 ± 0.1 from a hydride's metal and 0.1 ± 0.2 from an O beside a vacancy. Beside a charged defect that was alone, with no free carriers, the shifts would be roughly 0.2 eV higher for each positive charge and lower for each negative one, which can be 100% of them, and that isn't added. The few drawn atoms leave the zero of the shifts with a hole unsure by about 0.04 eV, or 8% of a shift of 0.5 eV. In five defects' cells, a cutoff of 600 eV or four k-points moved r²SCAN's shifts by at most 0.01 eV, or 2% of their mean size. Between gases, such shifts were within about 5% of those of PySCF with all electrons, though each metal had only two or three gases. No larger cell was tried, and no second code has repeated a film. Against hydroxyls' measured O 1s shifts in eight crystalline hydroxides and oxyhydroxides, r²SCAN's were 14% (0.16 eV) off on average, mostly too small, which passes our bar of 25%. LAK's and HSE06's were 12% off. In amorphous InGaZnO₄, ZnGa₂O₄ and ZnAl₂O₄, seven separations of O 1s from a metal's line, less the same in that metal's own oxide, were 92% (0.23 eV) off in r²SCAN, which misses that bar, though the sources themselves scatter by 0.1 to 0.3 eV. The shifts of metal–metal bonds in GaSe and InSe had the right sign and were 33% too small, but are too few for a test. No shift at a vacancy or a hydride was checked. Sites with no such form, which can be most of them, give no value. Two sites that lead to one form count once, and a quantity is over those that have it in all its methods. The methods share their atoms, so they can agree on a difference that is only the sample's scatter."], "members": [{"member": "In:Ga:Zn = 1:0:2, cooled at 10 K/ps", "note": "Over 29 values, with a standard error of about 0.02. In 24, the form is shallow in r²SCAN, and may ionise in a larger cell. In 7, the form lies over another that a wider search found at its site. In 29, the form is of a sort that in HSE06 is almost never as stable as charge +1, except in Ga-rich films with no In. In 17, the form leaves a lasting rearrangement of the film.", "r²SCAN": -0.04}, {"member": "In:Ga:Zn = 1:1:2, cooled at 30 K/ps", "note": "Over 33 values, with a standard error of about 0.02. In 20, the form leaves a lasting rearrangement of the film. In 33, the form is of a sort that in HSE06 is almost never as stable as charge +1, except in Ga-rich films with no In. In 1, the form relaxes to another structure in HSE06. In 17, the form is shallow in r²SCAN, and may ionise in a larger cell. In 8, the form lies over another that a wider search found at its site.", "r²SCAN": -0.05}, {"member": "In:Ga:Zn = 1:3:2, cooled at 10 K/ps", "note": "Over 33 values, with a standard error of about 0.02. In 33, the form is of a sort that in HSE06 is almost never as stable as charge +1, except in Ga-rich films with no In. In 13, the form leaves a lasting rearrangement of the film. In 5, the form is shallow in r²SCAN, and may ionise in a larger cell. In 8, the form lies over another that a wider search found at its site.", "r²SCAN": -0.05}]}, {"quantity": "the mean over a film of the change from the perfect film in the mean initial-state shift of the O within 4 Å of the defect at charge −1, in eV", "methods_and_checks": ["Plane-wave PAW DFT in VASP 6.6.1, with the potentials In_d, Ga_d_GW, Zn, O and H, at 450 eV, in a periodic amorphous cell of about 72 metal atoms, made self-consistent at the one k-point (¼, ¼, ¼). Each run begins with a rough one in PBEsol, which in a charged cell gives a BRMIX warning, as it starts from neutral atoms. Every run is a single point at a structure that r²SCAN relaxed in our DFT code, in a cell that a learned potential had quenched. A defect's structure is a minimum from a search about one site. It needn't be the lowest there, nor its charge the stable one. The cell has one defect for about 100 O, and a uniform background cancels any charge. Its O are matched to the perfect film's by the least movement, which also names any vacant site, and a distance from the defect is from the nearest of that site and its H. r²SCAN and LAK are meta-GGAs, and HSE06 is a screened hybrid. A shift is a core electron's binding energy, as XPS sees it, less its element's mean in the perfect cell. An initial-state shift has no hole, and is that of the depth of r²SCAN's 1s level, for the metals too. A shift with the hole comes from the cost in total energy of taking an electron from one atom's O 1s, In 3d, Ga 2p or Zn 2p shell and out of the cell, while the valence electrons relax, without spin, and the atoms and the other core electrons are held. That cost less the 1s level's depth is set against its mean over eight O, or two atoms of that metal, drawn at random from the perfect cell, and the difference is added to the initial-state shift. A defect's cell is aligned with the perfect one on the levels of the half of the atoms that lie furthest from the defect. The atoms described are any hydroxyl's O, the nearest metal to any H on metal and, where electrons are trapped, the nearby metal or pair of metals whose spheres gain most s electrons in r²SCAN. Beside an H, those must also match the metals that hold the electrons in our DFT code. If that leaves no O or no metal, the most changed one is added, which is that within 4 Å whose 1s level the defect moves most, up or down. In, Ga and Zn count as bonded to O within 2.65, 2.35 and 2.5 Å, and to H within 2.45, 2.2 and 2.25, and H to O within 1.3. An initial-state shift can have the wrong sign beside a defect: in our first 450 or so defects, r²SCAN's hole added 0.4 to 1.0 eV at a hydroxyl, and took 0.3 to 1.0 eV from a metal with trapped electrons, 0.2 ± 0.1 from a hydride's metal and 0.1 ± 0.2 from an O beside a vacancy. Beside a charged defect that was alone, with no free carriers, the shifts would be roughly 0.2 eV higher for each positive charge and lower for each negative one, which can be 100% of them, and that isn't added. The few drawn atoms leave the zero of the shifts with a hole unsure by about 0.04 eV, or 8% of a shift of 0.5 eV. In five defects' cells, a cutoff of 600 eV or four k-points moved r²SCAN's shifts by at most 0.01 eV, or 2% of their mean size. Between gases, such shifts were within about 5% of those of PySCF with all electrons, though each metal had only two or three gases. No larger cell was tried, and no second code has repeated a film. Against hydroxyls' measured O 1s shifts in eight crystalline hydroxides and oxyhydroxides, r²SCAN's were 14% (0.16 eV) off on average, mostly too small, which passes our bar of 25%. LAK's and HSE06's were 12% off. In amorphous InGaZnO₄, ZnGa₂O₄ and ZnAl₂O₄, seven separations of O 1s from a metal's line, less the same in that metal's own oxide, were 92% (0.23 eV) off in r²SCAN, which misses that bar, though the sources themselves scatter by 0.1 to 0.3 eV. The shifts of metal–metal bonds in GaSe and InSe had the right sign and were 33% too small, but are too few for a test. No shift at a vacancy or a hydride was checked. Sites with no such form, which can be most of them, give no value. Two sites that lead to one form count once, and a quantity is over those that have it in all its methods. The methods share their atoms, so they can agree on a difference that is only the sample's scatter."], "members": [{"member": "In:Ga:Zn = 1:0:2, cooled at 10 K/ps", "note": "Over 28 values, with a standard error of about 0.02. In 8, the form leaves a lasting rearrangement of the film. In 28, the form is of a sort that usually isn't the lowest at this charge. In 2, the form is shallow in r²SCAN, and may ionise in a larger cell. In 2, the form relaxes to another structure in HSE06.", "r²SCAN": -0.11}, {"member": "In:Ga:Zn = 1:1:2, cooled at 30 K/ps", "note": "Over 33 values, with a standard error of about 0.02. In 33, the form is of a sort that usually isn't the lowest at this charge. In 13, the form leaves a lasting rearrangement of the film. In 1, the form lies over another that a wider search found at its site."}, {"member": "In:Ga:Zn = 1:3:2, cooled at 10 K/ps", "note": "Over 31 values, with a standard error of about 0.02. In 31, the form is of a sort that usually isn't the lowest at this charge. In 1, the form relaxes to another structure in HSE06. In 8, the form leaves a lasting rearrangement of the film. In 1, the form lies over another that a wider search found at its site."}]}, {"quantity": "the mean over a film of the change from the perfect film in the number of the cell's O other than a hydroxyl's with an initial-state shift of over +0.8 eV at charge +1", "methods_and_checks": ["Plane-wave PAW DFT in VASP 6.6.1, with the potentials In_d, Ga_d_GW, Zn, O and H, at 450 eV, in a periodic amorphous cell of about 72 metal atoms, made self-consistent at the one k-point (¼, ¼, ¼). Each run begins with a rough one in PBEsol, which in a charged cell gives a BRMIX warning, as it starts from neutral atoms. Every run is a single point at a structure that r²SCAN relaxed in our DFT code, in a cell that a learned potential had quenched. A defect's structure is a minimum from a search about one site. It needn't be the lowest there, nor its charge the stable one. The cell has one defect for about 100 O, and a uniform background cancels any charge. Its O are matched to the perfect film's by the least movement, which also names any vacant site, and a distance from the defect is from the nearest of that site and its H. r²SCAN and LAK are meta-GGAs, and HSE06 is a screened hybrid. A shift is a core electron's binding energy, as XPS sees it, less its element's mean in the perfect cell. An initial-state shift has no hole, and is that of the depth of r²SCAN's 1s level, for the metals too. A shift with the hole comes from the cost in total energy of taking an electron from one atom's O 1s, In 3d, Ga 2p or Zn 2p shell and out of the cell, while the valence electrons relax, without spin, and the atoms and the other core electrons are held. That cost less the 1s level's depth is set against its mean over eight O, or two atoms of that metal, drawn at random from the perfect cell, and the difference is added to the initial-state shift. A defect's cell is aligned with the perfect one on the levels of the half of the atoms that lie furthest from the defect. The atoms described are any hydroxyl's O, the nearest metal to any H on metal and, where electrons are trapped, the nearby metal or pair of metals whose spheres gain most s electrons in r²SCAN. Beside an H, those must also match the metals that hold the electrons in our DFT code. If that leaves no O or no metal, the most changed one is added, which is that within 4 Å whose 1s level the defect moves most, up or down. In, Ga and Zn count as bonded to O within 2.65, 2.35 and 2.5 Å, and to H within 2.45, 2.2 and 2.25, and H to O within 1.3. An initial-state shift can have the wrong sign beside a defect: in our first 450 or so defects, r²SCAN's hole added 0.4 to 1.0 eV at a hydroxyl, and took 0.3 to 1.0 eV from a metal with trapped electrons, 0.2 ± 0.1 from a hydride's metal and 0.1 ± 0.2 from an O beside a vacancy. Beside a charged defect that was alone, with no free carriers, the shifts would be roughly 0.2 eV higher for each positive charge and lower for each negative one, which can be 100% of them, and that isn't added. The few drawn atoms leave the zero of the shifts with a hole unsure by about 0.04 eV, or 8% of a shift of 0.5 eV. In five defects' cells, a cutoff of 600 eV or four k-points moved r²SCAN's shifts by at most 0.01 eV, or 2% of their mean size. Between gases, such shifts were within about 5% of those of PySCF with all electrons, though each metal had only two or three gases. No larger cell was tried, and no second code has repeated a film. Against hydroxyls' measured O 1s shifts in eight crystalline hydroxides and oxyhydroxides, r²SCAN's were 14% (0.16 eV) off on average, mostly too small, which passes our bar of 25%. LAK's and HSE06's were 12% off. In amorphous InGaZnO₄, ZnGa₂O₄ and ZnAl₂O₄, seven separations of O 1s from a metal's line, less the same in that metal's own oxide, were 92% (0.23 eV) off in r²SCAN, which misses that bar, though the sources themselves scatter by 0.1 to 0.3 eV. The shifts of metal–metal bonds in GaSe and InSe had the right sign and were 33% too small, but are too few for a test. No shift at a vacancy or a hydride was checked. Sites with no such form, which can be most of them, give no value. Two sites that lead to one form count once, and a quantity is over those that have it in all its methods. The methods share their atoms, so they can agree on a difference that is only the sample's scatter."], "members": [{"member": "In:Ga:Zn = 1:0:2, cooled at 10 K/ps", "note": "Over 27 values, with a standard error of about 0.07. In 4, the form lies over another that a wider search found at its site. In 1, the form relaxes to another structure in HSE06. In 5, the form leaves a lasting rearrangement of the film.", "r²SCAN": 0.07}, {"member": "In:Ga:Zn = 1:1:2, cooled at 30 K/ps", "note": "Over 34 values, with a standard error of about 0.19. In 3, the form lies over another that a wider search found at its site. In 7, the form leaves a lasting rearrangement of the film.", "r²SCAN": 0.74}, {"member": "In:Ga:Zn = 1:3:2, cooled at 10 K/ps", "note": "Over 35 values, with a standard error of about 0.09. In 4, the form lies over another that a wider search found at its site. In 4, the form leaves a lasting rearrangement of the film.", "r²SCAN": 0.51}]}, {"quantity": "the mean over a film of the change from the perfect film in the number of the cell's O other than a hydroxyl's with an initial-state shift of over +0.8 eV at charge −1 (with two electrons trapped on metals)", "methods_and_checks": ["Plane-wave PAW DFT in VASP 6.6.1, with the potentials In_d, Ga_d_GW, Zn, O and H, at 450 eV, in a periodic amorphous cell of about 72 metal atoms, made self-consistent at the one k-point (¼, ¼, ¼). Each run begins with a rough one in PBEsol, which in a charged cell gives a BRMIX warning, as it starts from neutral atoms. Every run is a single point at a structure that r²SCAN relaxed in our DFT code, in a cell that a learned potential had quenched. A defect's structure is a minimum from a search about one site. It needn't be the lowest there, nor its charge the stable one. The cell has one defect for about 100 O, and a uniform background cancels any charge. Its O are matched to the perfect film's by the least movement, which also names any vacant site, and a distance from the defect is from the nearest of that site and its H. r²SCAN and LAK are meta-GGAs, and HSE06 is a screened hybrid. A shift is a core electron's binding energy, as XPS sees it, less its element's mean in the perfect cell. An initial-state shift has no hole, and is that of the depth of r²SCAN's 1s level, for the metals too. A shift with the hole comes from the cost in total energy of taking an electron from one atom's O 1s, In 3d, Ga 2p or Zn 2p shell and out of the cell, while the valence electrons relax, without spin, and the atoms and the other core electrons are held. That cost less the 1s level's depth is set against its mean over eight O, or two atoms of that metal, drawn at random from the perfect cell, and the difference is added to the initial-state shift. A defect's cell is aligned with the perfect one on the levels of the half of the atoms that lie furthest from the defect. The atoms described are any hydroxyl's O, the nearest metal to any H on metal and, where electrons are trapped, the nearby metal or pair of metals whose spheres gain most s electrons in r²SCAN. Beside an H, those must also match the metals that hold the electrons in our DFT code. If that leaves no O or no metal, the most changed one is added, which is that within 4 Å whose 1s level the defect moves most, up or down. In, Ga and Zn count as bonded to O within 2.65, 2.35 and 2.5 Å, and to H within 2.45, 2.2 and 2.25, and H to O within 1.3. An initial-state shift can have the wrong sign beside a defect: in our first 450 or so defects, r²SCAN's hole added 0.4 to 1.0 eV at a hydroxyl, and took 0.3 to 1.0 eV from a metal with trapped electrons, 0.2 ± 0.1 from a hydride's metal and 0.1 ± 0.2 from an O beside a vacancy. Beside a charged defect that was alone, with no free carriers, the shifts would be roughly 0.2 eV higher for each positive charge and lower for each negative one, which can be 100% of them, and that isn't added. The few drawn atoms leave the zero of the shifts with a hole unsure by about 0.04 eV, or 8% of a shift of 0.5 eV. In five defects' cells, a cutoff of 600 eV or four k-points moved r²SCAN's shifts by at most 0.01 eV, or 2% of their mean size. Between gases, such shifts were within about 5% of those of PySCF with all electrons, though each metal had only two or three gases. No larger cell was tried, and no second code has repeated a film. Against hydroxyls' measured O 1s shifts in eight crystalline hydroxides and oxyhydroxides, r²SCAN's were 14% (0.16 eV) off on average, mostly too small, which passes our bar of 25%. LAK's and HSE06's were 12% off. In amorphous InGaZnO₄, ZnGa₂O₄ and ZnAl₂O₄, seven separations of O 1s from a metal's line, less the same in that metal's own oxide, were 92% (0.23 eV) off in r²SCAN, which misses that bar, though the sources themselves scatter by 0.1 to 0.3 eV. The shifts of metal–metal bonds in GaSe and InSe had the right sign and were 33% too small, but are too few for a test. No shift at a vacancy or a hydride was checked. Sites with no such form, which can be most of them, give no value. Two sites that lead to one form count once, and a quantity is over those that have it in all its methods. The methods share their atoms, so they can agree on a difference that is only the sample's scatter."], "members": [{"member": "In:Ga:Zn = 1:0:2, cooled at 10 K/ps", "note": "Over 29 values, with a standard error of about 0.06. In 24, the form is shallow in r²SCAN, and may ionise in a larger cell. In 7, the form lies over another that a wider search found at its site. In 29, the form is of a sort that in HSE06 is almost never as stable as charge +1, except in Ga-rich films with no In. In 17, the form leaves a lasting rearrangement of the film.", "r²SCAN": 0.1}, {"member": "In:Ga:Zn = 1:1:2, cooled at 30 K/ps", "note": "Over 33 values, with a standard error of about 0.17. In 20, the form leaves a lasting rearrangement of the film. In 33, the form is of a sort that in HSE06 is almost never as stable as charge +1, except in Ga-rich films with no In. In 1, the form relaxes to another structure in HSE06. In 17, the form is shallow in r²SCAN, and may ionise in a larger cell. In 8, the form lies over another that a wider search found at its site.", "r²SCAN": 0.0}, {"member": "In:Ga:Zn = 1:3:2, cooled at 10 K/ps", "note": "Over 33 values, with a standard error of about 0.15. In 33, the form is of a sort that in HSE06 is almost never as stable as charge +1, except in Ga-rich films with no In. In 13, the form leaves a lasting rearrangement of the film. In 5, the form is shallow in r²SCAN, and may ionise in a larger cell. In 8, the form lies over another that a wider search found at its site.", "r²SCAN": 0.03}]}, {"quantity": "the mean over a film of the change from the perfect film in the number of the cell's O with an initial-state shift of over +0.8 eV at charge −1", "methods_and_checks": ["Plane-wave PAW DFT in VASP 6.6.1, with the potentials In_d, Ga_d_GW, Zn, O and H, at 450 eV, in a periodic amorphous cell of about 72 metal atoms, made self-consistent at the one k-point (¼, ¼, ¼). Each run begins with a rough one in PBEsol, which in a charged cell gives a BRMIX warning, as it starts from neutral atoms. Every run is a single point at a structure that r²SCAN relaxed in our DFT code, in a cell that a learned potential had quenched. A defect's structure is a minimum from a search about one site. It needn't be the lowest there, nor its charge the stable one. The cell has one defect for about 100 O, and a uniform background cancels any charge. Its O are matched to the perfect film's by the least movement, which also names any vacant site, and a distance from the defect is from the nearest of that site and its H. r²SCAN and LAK are meta-GGAs, and HSE06 is a screened hybrid. A shift is a core electron's binding energy, as XPS sees it, less its element's mean in the perfect cell. An initial-state shift has no hole, and is that of the depth of r²SCAN's 1s level, for the metals too. A shift with the hole comes from the cost in total energy of taking an electron from one atom's O 1s, In 3d, Ga 2p or Zn 2p shell and out of the cell, while the valence electrons relax, without spin, and the atoms and the other core electrons are held. That cost less the 1s level's depth is set against its mean over eight O, or two atoms of that metal, drawn at random from the perfect cell, and the difference is added to the initial-state shift. A defect's cell is aligned with the perfect one on the levels of the half of the atoms that lie furthest from the defect. The atoms described are any hydroxyl's O, the nearest metal to any H on metal and, where electrons are trapped, the nearby metal or pair of metals whose spheres gain most s electrons in r²SCAN. Beside an H, those must also match the metals that hold the electrons in our DFT code. If that leaves no O or no metal, the most changed one is added, which is that within 4 Å whose 1s level the defect moves most, up or down. In, Ga and Zn count as bonded to O within 2.65, 2.35 and 2.5 Å, and to H within 2.45, 2.2 and 2.25, and H to O within 1.3. An initial-state shift can have the wrong sign beside a defect: in our first 450 or so defects, r²SCAN's hole added 0.4 to 1.0 eV at a hydroxyl, and took 0.3 to 1.0 eV from a metal with trapped electrons, 0.2 ± 0.1 from a hydride's metal and 0.1 ± 0.2 from an O beside a vacancy. Beside a charged defect that was alone, with no free carriers, the shifts would be roughly 0.2 eV higher for each positive charge and lower for each negative one, which can be 100% of them, and that isn't added. The few drawn atoms leave the zero of the shifts with a hole unsure by about 0.04 eV, or 8% of a shift of 0.5 eV. In five defects' cells, a cutoff of 600 eV or four k-points moved r²SCAN's shifts by at most 0.01 eV, or 2% of their mean size. Between gases, such shifts were within about 5% of those of PySCF with all electrons, though each metal had only two or three gases. No larger cell was tried, and no second code has repeated a film. Against hydroxyls' measured O 1s shifts in eight crystalline hydroxides and oxyhydroxides, r²SCAN's were 14% (0.16 eV) off on average, mostly too small, which passes our bar of 25%. LAK's and HSE06's were 12% off. In amorphous InGaZnO₄, ZnGa₂O₄ and ZnAl₂O₄, seven separations of O 1s from a metal's line, less the same in that metal's own oxide, were 92% (0.23 eV) off in r²SCAN, which misses that bar, though the sources themselves scatter by 0.1 to 0.3 eV. The shifts of metal–metal bonds in GaSe and InSe had the right sign and were 33% too small, but are too few for a test. No shift at a vacancy or a hydride was checked. Sites with no such form, which can be most of them, give no value. Two sites that lead to one form count once, and a quantity is over those that have it in all its methods. The methods share their atoms, so they can agree on a difference that is only the sample's scatter."], "members": [{"member": "In:Ga:Zn = 1:0:2, cooled at 10 K/ps", "note": "Over 28 values, with a standard error of about 0.000. In 8, the form leaves a lasting rearrangement of the film. In 28, the form is of a sort that usually isn't the lowest at this charge. In 2, the form is shallow in r²SCAN, and may ionise in a larger cell. In 2, the form relaxes to another structure in HSE06.", "r²SCAN": 0.0}, {"member": "In:Ga:Zn = 1:1:2, cooled at 30 K/ps", "note": "Over 33 values, with a standard error of about 0.17. In 33, the form is of a sort that usually isn't the lowest at this charge. In 13, the form leaves a lasting rearrangement of the film. In 1, the form lies over another that a wider search found at its site.", "r²SCAN": -0.03}, {"member": "In:Ga:Zn = 1:3:2, cooled at 10 K/ps", "note": "Over 31 values, with a standard error of about 0.13. In 31, the form is of a sort that usually isn't the lowest at this charge. In 1, the form relaxes to another structure in HSE06. In 8, the form leaves a lasting rearrangement of the film. In 1, the form lies over another that a wider search found at its site.", "r²SCAN": -0.03}]}, {"quantity": "the mean over a film of the Ga 2p shift of a metal with a share of the trapped electrons at charge −1 (with two electrons trapped on metals), with the hole, in eV", "methods_and_checks": ["Plane-wave PAW DFT in VASP 6.6.1, with the potentials In_d, Ga_d_GW, Zn, O and H, at 450 eV, in a periodic amorphous cell of about 72 metal atoms, made self-consistent at the one k-point (¼, ¼, ¼). Each run begins with a rough one in PBEsol, which in a charged cell gives a BRMIX warning, as it starts from neutral atoms. Every run is a single point at a structure that r²SCAN relaxed in our DFT code, in a cell that a learned potential had quenched. A defect's structure is a minimum from a search about one site. It needn't be the lowest there, nor its charge the stable one. The cell has one defect for about 100 O, and a uniform background cancels any charge. Its O are matched to the perfect film's by the least movement, which also names any vacant site, and a distance from the defect is from the nearest of that site and its H. r²SCAN and LAK are meta-GGAs, and HSE06 is a screened hybrid. A shift is a core electron's binding energy, as XPS sees it, less its element's mean in the perfect cell. An initial-state shift has no hole, and is that of the depth of r²SCAN's 1s level, for the metals too. A shift with the hole comes from the cost in total energy of taking an electron from one atom's O 1s, In 3d, Ga 2p or Zn 2p shell and out of the cell, while the valence electrons relax, without spin, and the atoms and the other core electrons are held. That cost less the 1s level's depth is set against its mean over eight O, or two atoms of that metal, drawn at random from the perfect cell, and the difference is added to the initial-state shift. A defect's cell is aligned with the perfect one on the levels of the half of the atoms that lie furthest from the defect. The atoms described are any hydroxyl's O, the nearest metal to any H on metal and, where electrons are trapped, the nearby metal or pair of metals whose spheres gain most s electrons in r²SCAN. Beside an H, those must also match the metals that hold the electrons in our DFT code. If that leaves no O or no metal, the most changed one is added, which is that within 4 Å whose 1s level the defect moves most, up or down. In, Ga and Zn count as bonded to O within 2.65, 2.35 and 2.5 Å, and to H within 2.45, 2.2 and 2.25, and H to O within 1.3. An initial-state shift can have the wrong sign beside a defect: in our first 450 or so defects, r²SCAN's hole added 0.4 to 1.0 eV at a hydroxyl, and took 0.3 to 1.0 eV from a metal with trapped electrons, 0.2 ± 0.1 from a hydride's metal and 0.1 ± 0.2 from an O beside a vacancy. Beside a charged defect that was alone, with no free carriers, the shifts would be roughly 0.2 eV higher for each positive charge and lower for each negative one, which can be 100% of them, and that isn't added. The few drawn atoms leave the zero of the shifts with a hole unsure by about 0.04 eV, or 8% of a shift of 0.5 eV. In five defects' cells, a cutoff of 600 eV or four k-points moved r²SCAN's shifts by at most 0.01 eV, or 2% of their mean size. Between gases, such shifts were within about 5% of those of PySCF with all electrons, though each metal had only two or three gases. No larger cell was tried, and no second code has repeated a film. Against hydroxyls' measured O 1s shifts in eight crystalline hydroxides and oxyhydroxides, r²SCAN's were 14% (0.16 eV) off on average, mostly too small, which passes our bar of 25%. LAK's and HSE06's were 12% off. In amorphous InGaZnO₄, ZnGa₂O₄ and ZnAl₂O₄, seven separations of O 1s from a metal's line, less the same in that metal's own oxide, were 92% (0.23 eV) off in r²SCAN, which misses that bar, though the sources themselves scatter by 0.1 to 0.3 eV. The shifts of metal–metal bonds in GaSe and InSe had the right sign and were 33% too small, but are too few for a test. No shift at a vacancy or a hydride was checked. Sites with no such form, which can be most of them, give no value. Two sites that lead to one form count once, and a quantity is over those that have it in all its methods. The methods share their atoms, so they can agree on a difference that is only the sample's scatter."], "members": [{"member": "In:Ga:Zn = 1:1:2, cooled at 30 K/ps", "note": "Over 8 values, with a standard error of about 0.04. In 6, the form leaves a lasting rearrangement of the film. In 8, the form is of a sort that in HSE06 is almost never as stable as charge +1, except in Ga-rich films with no In. In 1, the form relaxes to another structure in HSE06. In 2, the form is shallow in r²SCAN, and may ionise in a larger cell.", "r²SCAN": -0.58, "LAK": -0.62, "HSE06": -0.64}, {"member": "In:Ga:Zn = 1:3:2, cooled at 10 K/ps", "note": "Over 20 values, with a standard error of about 0.06. In 20, the form is of a sort that in HSE06 is almost never as stable as charge +1, except in Ga-rich films with no In. In 10, the form leaves a lasting rearrangement of the film. In 6, the form lies over another that a wider search found at its site.", "r²SCAN": -0.45, "LAK": -0.47, "HSE06": -0.49}], "agreement": {"margin": 0.09, "all methods": {"on_each_member's_sign": {"agree": 2, "disagree": 0}, "on_each_pair's_order": {"agree": 1, "disagree": 0}}, "LAK against r²SCAN": {"on_each_member's_sign": {"agree": 2, "disagree": 0}, "on_each_pair's_order": {"agree": 1, "disagree": 0}, "mean_difference": -0.03, "mean_absolute_difference_as_percent_of_the_mean_size": 5.8, "mean_absolute_difference_in_changes_between_members_as_percent_of_their_mean_size": 15.4}, "HSE06 against r²SCAN": {"on_each_member's_sign": {"agree": 2, "disagree": 0}, "on_each_pair's_order": {"agree": 1, "disagree": 0}, "mean_difference": -0.05, "mean_absolute_difference_as_percent_of_the_mean_size": 9.7, "mean_absolute_difference_in_changes_between_members_as_percent_of_their_mean_size": 15.4}}}, {"quantity": "the mean over a film of the Ga 2p shift of the most changed metal within 4 Å at charge +1, with the hole, in eV", "methods_and_checks": ["Plane-wave PAW DFT in VASP 6.6.1, with the potentials In_d, Ga_d_GW, Zn, O and H, at 450 eV, in a periodic amorphous cell of about 72 metal atoms, made self-consistent at the one k-point (¼, ¼, ¼). Each run begins with a rough one in PBEsol, which in a charged cell gives a BRMIX warning, as it starts from neutral atoms. Every run is a single point at a structure that r²SCAN relaxed in our DFT code, in a cell that a learned potential had quenched. A defect's structure is a minimum from a search about one site. It needn't be the lowest there, nor its charge the stable one. The cell has one defect for about 100 O, and a uniform background cancels any charge. Its O are matched to the perfect film's by the least movement, which also names any vacant site, and a distance from the defect is from the nearest of that site and its H. r²SCAN and LAK are meta-GGAs, and HSE06 is a screened hybrid. A shift is a core electron's binding energy, as XPS sees it, less its element's mean in the perfect cell. An initial-state shift has no hole, and is that of the depth of r²SCAN's 1s level, for the metals too. A shift with the hole comes from the cost in total energy of taking an electron from one atom's O 1s, In 3d, Ga 2p or Zn 2p shell and out of the cell, while the valence electrons relax, without spin, and the atoms and the other core electrons are held. That cost less the 1s level's depth is set against its mean over eight O, or two atoms of that metal, drawn at random from the perfect cell, and the difference is added to the initial-state shift. A defect's cell is aligned with the perfect one on the levels of the half of the atoms that lie furthest from the defect. The atoms described are any hydroxyl's O, the nearest metal to any H on metal and, where electrons are trapped, the nearby metal or pair of metals whose spheres gain most s electrons in r²SCAN. Beside an H, those must also match the metals that hold the electrons in our DFT code. If that leaves no O or no metal, the most changed one is added, which is that within 4 Å whose 1s level the defect moves most, up or down. In, Ga and Zn count as bonded to O within 2.65, 2.35 and 2.5 Å, and to H within 2.45, 2.2 and 2.25, and H to O within 1.3. An initial-state shift can have the wrong sign beside a defect: in our first 450 or so defects, r²SCAN's hole added 0.4 to 1.0 eV at a hydroxyl, and took 0.3 to 1.0 eV from a metal with trapped electrons, 0.2 ± 0.1 from a hydride's metal and 0.1 ± 0.2 from an O beside a vacancy. Beside a charged defect that was alone, with no free carriers, the shifts would be roughly 0.2 eV higher for each positive charge and lower for each negative one, which can be 100% of them, and that isn't added. The few drawn atoms leave the zero of the shifts with a hole unsure by about 0.04 eV, or 8% of a shift of 0.5 eV. In five defects' cells, a cutoff of 600 eV or four k-points moved r²SCAN's shifts by at most 0.01 eV, or 2% of their mean size. Between gases, such shifts were within about 5% of those of PySCF with all electrons, though each metal had only two or three gases. No larger cell was tried, and no second code has repeated a film. Against hydroxyls' measured O 1s shifts in eight crystalline hydroxides and oxyhydroxides, r²SCAN's were 14% (0.16 eV) off on average, mostly too small, which passes our bar of 25%. LAK's and HSE06's were 12% off. In amorphous InGaZnO₄, ZnGa₂O₄ and ZnAl₂O₄, seven separations of O 1s from a metal's line, less the same in that metal's own oxide, were 92% (0.23 eV) off in r²SCAN, which misses that bar, though the sources themselves scatter by 0.1 to 0.3 eV. The shifts of metal–metal bonds in GaSe and InSe had the right sign and were 33% too small, but are too few for a test. No shift at a vacancy or a hydride was checked. Sites with no such form, which can be most of them, give no value. Two sites that lead to one form count once, and a quantity is over those that have it in all its methods. The methods share their atoms, so they can agree on a difference that is only the sample's scatter."], "members": [{"member": "In:Ga:Zn = 1:1:2, cooled at 30 K/ps", "note": "Over 11 values, with a standard error of about 0.06. In 1, the form leaves a lasting rearrangement of the film.", "r²SCAN": 0.24, "LAK": 0.25, "HSE06": 0.26}, {"member": "In:Ga:Zn = 1:3:2, cooled at 10 K/ps", "note": "Over 15 values, with a standard error of about 0.06. In 3, the form lies over another that a wider search found at its site. In 2, the form leaves a lasting rearrangement of the film.", "r²SCAN": 0.38, "LAK": 0.39, "HSE06": 0.41}], "agreement": {"margin": 0.09, "all methods": {"on_each_member's_sign": {"agree": 2, "disagree": 0}, "on_each_pair's_order": {"agree": 1, "disagree": 0}}, "LAK against r²SCAN": {"on_each_member's_sign": {"agree": 2, "disagree": 0}, "on_each_pair's_order": {"agree": 1, "disagree": 0}, "mean_difference": 0.01, "mean_absolute_difference_as_percent_of_the_mean_size": 3.2, "mean_absolute_difference_in_changes_between_members_as_percent_of_their_mean_size": 0.0}, "HSE06 against r²SCAN": {"on_each_member's_sign": {"agree": 2, "disagree": 0}, "on_each_pair's_order": {"agree": 1, "disagree": 0}, "mean_difference": 0.025, "mean_absolute_difference_as_percent_of_the_mean_size": 8.1, "mean_absolute_difference_in_changes_between_members_as_percent_of_their_mean_size": 7.1}}}, {"quantity": "the mean over a film of the Ga 2p shift of the nearest metal to an H on metal at charge −1, with the hole, in eV", "methods_and_checks": ["Plane-wave PAW DFT in VASP 6.6.1, with the potentials In_d, Ga_d_GW, Zn, O and H, at 450 eV, in a periodic amorphous cell of about 72 metal atoms, made self-consistent at the one k-point (¼, ¼, ¼). Each run begins with a rough one in PBEsol, which in a charged cell gives a BRMIX warning, as it starts from neutral atoms. Every run is a single point at a structure that r²SCAN relaxed in our DFT code, in a cell that a learned potential had quenched. A defect's structure is a minimum from a search about one site. It needn't be the lowest there, nor its charge the stable one. The cell has one defect for about 100 O, and a uniform background cancels any charge. Its O are matched to the perfect film's by the least movement, which also names any vacant site, and a distance from the defect is from the nearest of that site and its H. r²SCAN and LAK are meta-GGAs, and HSE06 is a screened hybrid. A shift is a core electron's binding energy, as XPS sees it, less its element's mean in the perfect cell. An initial-state shift has no hole, and is that of the depth of r²SCAN's 1s level, for the metals too. A shift with the hole comes from the cost in total energy of taking an electron from one atom's O 1s, In 3d, Ga 2p or Zn 2p shell and out of the cell, while the valence electrons relax, without spin, and the atoms and the other core electrons are held. That cost less the 1s level's depth is set against its mean over eight O, or two atoms of that metal, drawn at random from the perfect cell, and the difference is added to the initial-state shift. A defect's cell is aligned with the perfect one on the levels of the half of the atoms that lie furthest from the defect. The atoms described are any hydroxyl's O, the nearest metal to any H on metal and, where electrons are trapped, the nearby metal or pair of metals whose spheres gain most s electrons in r²SCAN. Beside an H, those must also match the metals that hold the electrons in our DFT code. If that leaves no O or no metal, the most changed one is added, which is that within 4 Å whose 1s level the defect moves most, up or down. In, Ga and Zn count as bonded to O within 2.65, 2.35 and 2.5 Å, and to H within 2.45, 2.2 and 2.25, and H to O within 1.3. An initial-state shift can have the wrong sign beside a defect: in our first 450 or so defects, r²SCAN's hole added 0.4 to 1.0 eV at a hydroxyl, and took 0.3 to 1.0 eV from a metal with trapped electrons, 0.2 ± 0.1 from a hydride's metal and 0.1 ± 0.2 from an O beside a vacancy. Beside a charged defect that was alone, with no free carriers, the shifts would be roughly 0.2 eV higher for each positive charge and lower for each negative one, which can be 100% of them, and that isn't added. The few drawn atoms leave the zero of the shifts with a hole unsure by about 0.04 eV, or 8% of a shift of 0.5 eV. In five defects' cells, a cutoff of 600 eV or four k-points moved r²SCAN's shifts by at most 0.01 eV, or 2% of their mean size. Between gases, such shifts were within about 5% of those of PySCF with all electrons, though each metal had only two or three gases. No larger cell was tried, and no second code has repeated a film. Against hydroxyls' measured O 1s shifts in eight crystalline hydroxides and oxyhydroxides, r²SCAN's were 14% (0.16 eV) off on average, mostly too small, which passes our bar of 25%. LAK's and HSE06's were 12% off. In amorphous InGaZnO₄, ZnGa₂O₄ and ZnAl₂O₄, seven separations of O 1s from a metal's line, less the same in that metal's own oxide, were 92% (0.23 eV) off in r²SCAN, which misses that bar, though the sources themselves scatter by 0.1 to 0.3 eV. The shifts of metal–metal bonds in GaSe and InSe had the right sign and were 33% too small, but are too few for a test. No shift at a vacancy or a hydride was checked. Sites with no such form, which can be most of them, give no value. Two sites that lead to one form count once, and a quantity is over those that have it in all its methods. The methods share their atoms, so they can agree on a difference that is only the sample's scatter."], "members": [{"member": "In:Ga:Zn = 1:1:2, cooled at 30 K/ps", "note": "Over 9 values, with a standard error of about 0.05. In 9, the form is of a sort that usually isn't the lowest at this charge. In 3, the form leaves a lasting rearrangement of the film.", "LAK": -0.11, "HSE06": -0.13}, {"member": "In:Ga:Zn = 1:3:2, cooled at 10 K/ps", "note": "Over 12 values, with a standard error of about 0.07. In 12, the form is of a sort that usually isn't the lowest at this charge. In 1, the form lies over another that a wider search found at its site. In 3, the form leaves a lasting rearrangement of the film.", "HSE06": -0.3}]}]}